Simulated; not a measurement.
{"formula": "TiCu2Si2", "space_group": "I4/mmm", "property": "optical response and colour of a metal", "method": {"name": "r²SCAN", "program": "dft", "known_error": "In our tests on 21 metals, its reflectance near 633 nm missed the measured one by 4 percentage points in the median, but by 19 to 28 in copper, TiN and AuAl₂, and in an earlier test by 38 in VN."}, "notes": ["The spectrum is that of independent particles, without local fields or spin–orbit coupling. The free electrons' damping isn't calculated, but taken as 0.1 eV. The transitions between bands are smeared by 0.1 eV, and their lifetimes, which would smooth peaks and dips, are left out.", "A reflectance is a flat surface's at normal incidence, and the colour is that of its mirror reflection in daylight. They and ε are means over polarisations. The film is free-standing and has that mean ε, and the sunlight is AM1.5G. The sphere is far smaller than the wavelength, and a value for a range is a mean over photon energy. The dip is the lowest clear local minimum from 390 to 750 nm, and its place is only rough.", "r²SCAN puts the filled d bands of Cu too high, so any transitions from them begin too low, in a true metal by some tenths of an eV.", "The lowest plasmon is taken as the first energy at which ε₁ rises through zero with an ε₂ under 2, or under 5 if that zero is sharp. The strongest peak of energy loss can lie far higher. Over 8 eV ε₁ often grazes zero, so the plasmon can be many eV wide, and another zero could have counted. Its energy hasn't been tested against measurement."], "structure": {"cell": {"a": 3.596, "c": 10.386}, "sites": [["Ti", "2a", 0, 0, 0], ["Cu", "4d", 0, 0.5, 0.25], ["Si", "4e", 0, 0, 0.3926]], "relaxed_in": "r²SCAN", "starting_structure": "a calculated one from the Alexandria database"}, "values": {"unscreened_plasma_energy_of_free_electrons_eV": 2.59, "least_unscreened_plasma_energy_over_polarisations_eV": 2.39, "polarisation_of_plasmon_and_onset": "along c", "lowest_plasmon_eV": 18.72, "interband_onset_eV": null, "reflectance_percent": {"450 nm": 54, "550 nm": 50, "633 nm": 56, "650 nm": 56}, "permittivity_at_633_nm": {"ε1": 1.7, "ε2": 25}, "dip_in_reflectance": {"wavelength_nm": 520, "reflectance_percent": 49}, "interband_ε2": {"0.5 eV": 63, "0.75 eV": 43, "1 eV": 37, "1.25 eV": 31, "1.5 eV": 28, "2 eV": 24, "3 eV": 15, "5 eV": 10}, "colour_CIELAB": {"L*": 77, "a*": 4, "b*": -1, "C*": 5}, "sunlight_absorbed_by_an_opaque_piece_percent": 44, "daylight_through_a_10_nm_film_percent": 22, "width_of_hyperbolic_range_eV": 0.0, "absorption_of_a_small_sphere_in_water_um2_per_um3": {"400 to 700 nm": 13, "700 to 1350 nm": 4.5}, "mean_interband_ε2_from_800_to_2500_nm": 38}, "ground_state": {"method": "r²SCAN", "program": "dft", "energy_above_hull_meV_per_atom": 67, "magnetic_order": "none"}, "notes_on_the_results": {"notes": ["The free electrons' plasma energy is 2.59 eV (2.4 across c and 3.0 along c). The plasmon is given for light polarised along c, where the crystal conducts best. That polarisation's ε₁ first rises through zero at 1.08 eV, but with an ε₂ of 24 that is too damped to count as a plasmon. The lowest zero that is sharp, or has little loss, is the plasmon at 18.72 eV.", "For light polarised along c, the ε₂ of the transitions between bands is already over 1 at 0.3 eV, the lowest energy that is looked at, so no onset is given. A clear window, in which it stays under 1 just above the plasmon, is looked for only where the plasmon lies under 5 eV.", "At 633 nm, by axis, ε is −0.71 + 25i across c and 6.5 + 23i along c. Depending on the polarisation, it reflects 58% across c and 53% along c, a contrast of 5 points.", "The absorption of a small sphere of it in water has no strong, clear peak between 0.5 and 5 eV, but rises to 48 μm² per μm³ by 5 eV. The sphere's plasmon needs ε₁ near −3.5 and a small ε₂.", "From 3.72 eV to 4.67 eV, ε₁ is negative for one polarisation and positive for another, and that is the widest of several such stretches. But to count as hyperbolic it has to be larger in size than ε₂ in both, and no such range is 0.05 eV wide. Within that stretch it comes nearest at 3.96 eV, where ε is −3.0 + 11i across c and 2.8 + 11i along c."]}, "run_times": {"this_property": ["r²SCAN single point with independent-particle optics (5 atoms, 864 k-points, 57 bands, k·p interpolation between the k-points): 41 s on 4 vCPUs (Intel Xeon)."]}}